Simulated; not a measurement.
{"formula": "Mn3SnO8", "space_group": "P2", "property": "band gap", "method": {"name": "HSE06, without phonons or spin–orbit coupling, but for the values that name the coupling", "program": "dft", "known_error": "In our tests on 44 magnetic insulators of 3d metals, HSE06 missed the measured gap, mostly an edge of absorption, by 0.7 eV on average, and was usually too wide."}, "notes": ["Whether the gap is direct is judged in the zone of the magnetic cell, which is twice as large as the crystal's primitive cell and folds its bands.", "That is with the moments along c, and is only an estimate, since a magnet's band edges may be other states in the two methods.", "The remaining notes are on the crystal's structure and ground state.", "r²SCAN+U can choose the wrong magnetic order, or give one to a crystal that really has none."], "values": {"band_gap_eV": 2.22, "gap_type": "indirect", "least_direct_gap_eV": 2.39, "band_gap_with_spin_orbit_eV": 2.22, "sizes_of_the_largest_moments_within_atomic_spheres_μB": {"Mn": 2.63}}, "structure": {"cell": {"a": 4.418, "b": 5.418, "c": 4.922, "beta": 91.23}, "sites": [["Mn", "1a", 0, 0, 0], ["Mn", "1b", 0, 0.7101, 0.5], ["Mn", "1c", 0.5, 0.5132, 0], ["Sn", "1d", 0.5, 0.1996, 0.5], ["O", "2e", 0.2144, 0.9637, 0.6804], ["O", "2e", 0.2388, 0.7527, 0.1767], ["O", "2e", 0.2601, 0.2527, 0.1504], ["O", "2e", 0.2636, 0.487, 0.6776]], "relaxed_in": "r²SCAN+U (U = 1.7 eV on Mn)", "starting_structure": "a calculated one from the Alexandria database"}, "ground_state": {"method": "r²SCAN+U", "program": "dft", "energy_above_hull_meV_per_atom": 59, "band_gap_eV": 1.14, "band_gap_with_spin_orbit_eV": 1.14, "magnetic_order": "antiferromagnetic"}, "notes_on_the_results": {"notes": ["Spin–orbit coupling doesn't change the gap in r²SCAN+U on this structure, and so is taken not to change HSE06's."]}, "run_times": {"this_property": ["HSE06 single point with band energies (24 atoms, 36 k-points, bands at 7 k-points, spin-polarised): 74 s on 16 vCPUs (AMD EPYC)."]}}